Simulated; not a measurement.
{"formula": "Rb2LiAgF6", "space_group": "Fm-3m", "property": "effective masses", "method": {"name": "r²SCAN without spin–orbit coupling or phonons, as the bare bands' conductivity masses, averaged over each edge's carriers at 300 K", "program": "The DFT code and BoltzTraP2 26.3.1"}, "notes": ["The distance to the next band is the least at one k-point, among the states within 0.1 eV of the edge.", "The masses are averaged over magnetic domains.", "The moments are held in their order, which a real crystal may have lost at 300 K. Another order, even of nearly the same energy, can halve or double a heavy mass.", "The remaining notes are on the crystal's structure and ground state.", "r²SCAN can choose the wrong magnetic order, or give one to a crystal that really has none."], "caution": "Some of these results are doubtful; see the notes after them.", "structure": {"cell": {"a": 8.337}, "sites": [["Rb", "8c", 0.25, 0.25, 0.25], ["Li", "4a", 0, 0, 0], ["Ag", "4b", 0.5, 0.5, 0.5], ["F", "24e", 0.2499, 0, 0]], "relaxed_in": "r²SCAN", "starting_structure": "a calculated one from the Alexandria database"}, "values": {"electron_mass_mₑ": 5.4, "electron_density_of_states_mass_mₑ": 5.0, "effective_density_of_conduction_states_at_300_K_per_cm3": 2.8e+20, "distance_to_the_next_conduction_band_of_its_spin_eV": 0.09, "hole_mass_mₑ": 3.3, "hole_density_of_states_mass_mₑ": 4.8, "effective_density_of_valence_states_at_300_K_per_cm3": 2.6e+20, "distance_to_the_next_valence_band_of_its_spin_eV": 0.17}, "ground_state": {"method": "r²SCAN", "program": "dft", "energy_above_hull_meV_per_atom": 0, "magnetic_order": "antiferromagnetic"}, "notes_on_the_results": {"notes": ["The gap of these bands, 1.16 eV, is well under HSE06's, 2.67, so their edges may be other states than the real ones, or have other shapes.", "The magnetic cell is twice as large as the crystal's primitive cell. That folds the bands, so the next band can be the same one, brought from another wavevector.", "The remaining notes are on the crystal's structure and ground state.", "Without a U, the gap in r²SCAN of a compound with moments on an open d shell can be several times too narrow."], "on_the_method": {"known_error": "We have no test on magnets or on bands as narrow as its electrons' and holes', whose masses depend strongly on the functional, and whose real carriers often hop as small polarons."}}, "run_times": {"this_property": ["r²SCAN single point with band energies, 5 runs (20 atoms, 216 k-points, spin-polarised): from 11 s (bands at 1 k-point) to 98 s (bands at 320 k-points) on 16 vCPUs (Intel Xeon), summing to 3.7 min.", "BoltzTraP2, band interpolation and Boltzmann transport (20 atoms, 8 bands, 199 irreducible k-points): 4 s on 4 vCPUs (AMD EPYC).", "Together these used 59 vCPU-minutes."]}}